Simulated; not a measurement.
{"formula": "GaPSe4", "space_group": "P2_1/c", "property": "large polarons", "method": {"name": "r²SCAN+rVV10, by Fröhlich's model and Feynman's solution of it, from the band masses, the Born charges and the vibrations at Γ, with the response to a field in r²SCAN", "program": "dft", "known_error": "In our tests on six simple semiconductors and halides, the electrons' coupling lay within 20% of the value that follows from measurements in five (listed by Devreese, arXiv:cond-mat/0004497) and was half of it in CuCl (whose measured phonon we took from memory), and holes, edges of d or f bands and compounds of Pb, Bi or Po weren't tested."}, "notes": ["Spin–orbit coupling is left out. Where an edge is made of the levels of Se, other than s levels, it can change that carrier's mass severalfold, and the other values change with the mass.", "Masses are in electron masses, at the polar phonons' energy from each band edge, and α is the Fröhlich coupling. The model leaves out short-range forces, which can trap a carrier whatever its α.", "Here k is in the reciprocal vectors of the cell that is given.", "The remaining notes are on the crystal's structure and ground state.", "The gap in r²SCAN+rVV10 is typically 20 to 30% too narrow, by our tests."], "structure": {"cell": {"a": 8.128, "b": 8.202, "c": 12.417, "beta": 129.97}, "sites": [["Ga", "4e", 0.1252, 0.0335, 0.3793], ["P", "4e", 0.1438, 0.2438, 0.644], ["Se", "4e", 0.2126, 0.7317, 0.9899], ["Se", "4e", 0.2516, 0.2232, 0.0197], ["Se", "4e", 0.2572, 0.0184, 0.7731], ["Se", "4e", 0.2896, 0.0307, 0.2727]], "relaxed_in": "r²SCAN+rVV10", "starting_structure": "a guess, made by putting other elements into another crystal's structure, and relaxing or resizing it with learned potentials"}, "values": {"electron_frohlich_coupling": 0.768, "electron_polaron_binding_meV": 20, "electron_polaron_mass_m_e": 1.0, "hole_frohlich_coupling": 0.797, "hole_polaron_binding_meV": 21, "hole_polaron_mass_m_e": 1.1, "mean_longitudinal_polar_phonon_meV": 26}, "ground_state": {"method": "r²SCAN+rVV10", "program": "dft", "energy_above_hull_meV_per_atom": 0, "magnetic_order": "none"}, "notes_on_the_results": {"notes": ["ε∞ is 6.13 and ε₀ is 7.71, and 1/ε∞ − 1/ε₀, as a mean over directions, is 0.0328. The longitudinal polar modes that screen most lie between 9 and 56 meV. One mean stands for them only roughly.", "Electrons, at a point near k = (0, 0, 0.17): the conductivity mass is 0.87, and α uses ⟨√m⟩² = 0.92. Summed over the polar modes, α is 0.77, and with a mean phonon of 26 meV the length √(ħ/2mω) is 12.7 Å. The polaron is bound by 20.0 meV, and its mass is 1.0. By direction and band, the masses run from about 0.64 to 2.0 or more, so one mass stands for them only roughly. At Γ the conduction bands are within 0.03 eV of this edge, which a parabola with that conductivity mass wouldn't be, so the electrons' values are rough.", "Holes, at Γ: the conductivity mass is 0.98, and α uses ⟨√m⟩² = 1.0. Summed over the polar modes, α is 0.80, and with a mean phonon of 26 meV the length √(ħ/2mω) is 11.9 Å. The polaron is bound by 20.9 meV, and its mass is 1.1. With the band's anisotropy, the coupling is taken to add to the polaron's mass as α = 0.88 would in a round band."]}, "run_times": {"this_property": ["r²SCAN+rVV10 finite-difference Γ-point phonons with their ground state (24 atoms, 36 k-points): 16 min on 16 vCPUs (Intel Xeon).", "r²SCAN DFPT permittivity and Born charges with their ground state (24 atoms, 36 k-points, further k-points of its own for the field's response): 60 s on 16 vCPUs (AMD EPYC).", "r²SCAN+rVV10 single point with band energies, 3 runs (24 atoms, 3×3×3 k-mesh): from 14 s (bands at 1 k-point) to 86 s (bands at 105 k-points) on 16 vCPUs (Intel Xeon), summing to 2.8 min.", "Together these used 5.4 vCPU-hours."]}}